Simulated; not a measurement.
{"formula": "TaNb2Sn", "space_group": "P4/mmm", "property": "Bader charges", "method": {"name": "r²SCAN, with Bader's analysis of the density", "program": "our DFT code", "known_error": "In our tests on over 100 crystals, our DFT code's and VASP's mean charges of an element differed by 0.01 e in the median, and by about 0.3 e at most, in perchlorates, where our DFT code's match a calculation with all the electrons."}, "notes": ["A Bader charge is not an oxidation state: in a salt it's usually smaller, and in an alloy it also counts how the atoms share the space.", "Our own script averages the atoms' charges, and gives any maximum of the density on a bond between two like atoms of a non-metal or metalloid to those atoms.", "Electrons between the atoms, as in an electride, count as an atom's unless the density has a maximum there.", "The values leave out spin–orbit coupling."], "caution": "The crystal's structure or ground state is in some doubt; see the notes after the results.", "values": {"mean_charges_e": {"Ta": 0.06, "Nb": 0.34, "Sn": -0.75}, "mean_basin_volumes_Å3": {"Ta": 18.6, "Nb": 17.2, "Sn": 22.1}}, "structure": {"cell": {"a": 3.499, "c": 6.136}, "sites": [["Ta", "1a", 0, 0, 0], ["Nb", "2h", 0.5, 0.5, 0.2418], ["Sn", "1b", 0, 0, 0.5]], "relaxed_in": "r²SCAN", "starting_structure": "a calculated one from the Alexandria database"}, "ground_state": {"method": "r²SCAN", "program": "our DFT code", "energy_above_hull_meV_per_atom": 58, "magnetic_order": "none"}, "notes_on_the_results": {"notes": ["The remaining notes are on the crystal's structure and ground state.", "The crystal lies 58 meV per atom above another structure of this formula, one from OQMD in space group P4_2/mmc."]}, "run_times": {"this_property": ["Our DFT code, r²SCAN single point with Bader charges (4 atoms, 2,744 k-points): 31 s on 4 vCPUs (Intel Xeon)."]}}